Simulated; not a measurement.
{"formula": "Sb2Se3", "space_group": "Pnma", "property": "self-trapping of a carrier as a small polaron", "of": {"carrier": "hole"}, "method": {"name": "r²SCAN+rVV10 supercell at one k-point, searched from several distortions in PBEsol, with the carrier's self-interaction avoided by taking its energy from an orbital of the distorted, neutral cell and its forces from a run with a twentieth of it, and corrected for the cell's size", "program": "VASP 6.6.1, with our DFT code for the permittivities, and pydefect 0.10.1 for the correction", "known_error": "In 34 cases in oxides and halides, of which only three were free holes, it agreed with measurement on whether a carrier traps itself."}, "notes": ["A starting distortion around a single atom was calculated for Se and Sb.", "The values leave out spin–orbit coupling.", "The remaining notes are on the crystal's structure and ground state.", "A crystal with this formula and space group has been made, but this one began from another, predicted structure, and needn't have the same arrangement of atoms.", "Without spin–orbit coupling, a narrow gap in r²SCAN+rVV10 of a compound of Sb, Te, Hg or Tl can be too wide as well as too narrow."], "caution": "Some of these results are doubtful; see the notes after them.", "values": {"trapping_energy_eV": 0.0}, "structure": {"cell": {"a": 12.557, "b": 3.818, "c": 12.446}, "sites": [["Sb", "4c", 0.0339, 0.25, 0.2383], ["Sb", "4c", 0.2453, 0.25, 0.442], ["Se", "4c", 0.1109, 0.25, 0.961], ["Se", "4c", 0.2403, 0.25, 0.2336], ["Se", "4c", 0.485, 0.25, 0.8837]], "relaxed_in": "r²SCAN+rVV10", "starting_structure": "a calculated one from the Alexandria database"}, "ground_state": {"method": "r²SCAN+rVV10", "program": "our DFT code", "energy_above_hull_meV_per_atom": 67, "magnetic_order": "none"}, "notes_on_the_results": {"notes": ["The perfect crystal gains by a distortion that a defect or a carrier set off in another calculation, so it is probably unstable at 0 K, and these numbers are for the undistorted form.", "The supercell has 60 atoms, and its images lie 11.5 Å apart. In that cell, at one mean-value k-point, away from Γ, VASP relaxed six starting distortions with PBEsol, and then with r²SCAN+rVV10 the lowest that stayed localised and the likeliest that didn't. In r²SCAN+rVV10, at that k-point, the undistorted cell's highest filled orbital is 84% on Se and 16% on Sb, counting only what lies within spheres about the atoms. The hole's level is the energy of the highest filled orbital of the distorted, neutral cell.", "A localised hole is only metastable, and costs 0.11 eV more than a free one at the valence-band top. So the trapping energy is given as 0. Its level lies 0.22 eV above that edge, and the distortion costs 0.33 eV.", "The carrier is shared by two Se, which close from 3.82 to 3.46 Å and hold 41% and 27% of its orbital.", "These energies already include pydefect's correction for the cell's small size, mostly for the ions' polarisation beyond it. It lowers the hole's energy by 0.06 eV and deepens its level by 0.12 eV, but those parts depend on the supercell, and only the totals belong to the crystal. The correction uses a high-frequency permittivity of 8.8 to 10.5 by axis, and a static permittivity of 11.5 to 16.3 by axis.", "The remaining notes are on the crystal's structure and ground state.", "The crystal lies 67 meV per atom above another structure of this formula, a measured one (COD 1537807) in space group Pnma too but with its atoms arranged differently."]}, "run_times": {"this_property": ["Our DFT code, r²SCAN single point (20 atoms, 20 k-points): 20 s on 4 vCPUs (AMD EPYC).", "Our DFT code, r²SCAN single point (20 atoms, 90 k-points): 13 s on 16 vCPUs (AMD EPYC).", "Our DFT code, r²SCAN single point with band energies (20 atoms, 40 k-points, bands at 74 k-points): 32 s on 16 vCPUs (AMD EPYC).", "Our DFT code, r²SCAN single point with band energies (20 atoms, 40 k-points, bands at 4 k-points): 30 s on 4 vCPUs (AMD EPYC).", "Our DFT code, r²SCAN DFPT Γ-point phonons, permittivity and Born charges with their ground state (20 atoms, 90 k-points, further k-points of its own for the field's response): 4.6 min on 16 vCPUs (Intel Xeon).", "pydefect, finite-size charge corrections, 2 runs: 4 s each on 4 vCPUs (Intel Xeon)."]}}